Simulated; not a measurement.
{"formula": "BaZnP2O7", "space_group": "P-1", "property": "the electronic and static permittivities, Born charges and optical vibrations at Γ", "method": {"name": "the dielectric response, starting from the crystal as relaxed in PBE+D3", "program": "our DFT code", "run_in": "PBE+D3", "as_run": ["Our DFT code calculated the response to a field and the vibrations at Γ by perturbation theory in PBE+D3, for the relaxed crystal."], "by_quantity": ["birefringence: PBE+D3, of the electrons alone, at long wavelengths; in size", "refractive index: PBE+D3, of the electrons alone, at long wavelengths"], "in_general": "Perturbation theory gives the electronic permittivity and, except in most magnets, the Born charges. Where it can't take the ground state's functional, another stands in. Harmonic vibrations give the ions' part. Against measurements, r²SCAN's electronic permittivity was typically 5% off (HSE06's 2%), at worst 31% high or 66% low, and the top frequency 3%. Across 120 crystals, r²SCAN's static permittivity was typically 4% off below 20, and 21% above. Our DFT code gives the electrons' response and force constants. A repeat uses VASP. Our own scripts take slopes where runs give only forces or Berry phases, impose symmetry and sum rules, find the modes, and apply Gonze and Lee's formulas."}, "notes": ["Our DFT code calculated the response to a field and the vibrations at Γ by perturbation theory in PBE+D3, for the relaxed crystal."], "values": {"electronic_permittivity": 3.02, "static_permittivity": 9.6, "refractive_index": 1.738, "birefringence": 0.053, "lowest_optical_vibration_at_Γ_in_cm⁻¹": 53, "highest_vibration_at_Γ_without_the_longitudinal_shift_in_cm⁻¹": 1182, "highest_vibration_at_Γ_with_the_longitudinal_shift_in_cm⁻¹": 1222}, "structure": {"cell": {"a": 5.342, "b": 7.342, "c": 7.6, "alpha": 102.6, "beta": 92.56, "gamma": 94.04}, "sites": [["Ba", "2i", 0.2039, 0.2757, 0.4312], ["Zn", "2i", 0.2041, 0.1125, 0.8941], ["P", "2i", 0.2958, 0.7691, 0.2876], ["P", "2i", 0.2937, 0.6856, 0.8994], ["O", "2i", 0.0653, 0.8869, 0.2999], ["O", "2i", 0.1091, 0.8428, 0.9042], ["O", "2i", 0.2141, 0.5157, 0.7536], ["O", "2i", 0.2694, 0.6244, 0.0915], ["O", "2i", 0.2949, 0.6519, 0.4298], ["O", "2i", 0.4323, 0.2335, 0.105], ["O", "2i", 0.4578, 0.106, 0.7005]], "relaxed_in": "PBE+D3", "starting_structure": "a measured one from the Crystallography Open Database"}, "notes_on_the_results": {"notes": ["Electronic permittivity ε∞, with the ions held: principal values of 2.92, 3.04 and 3.10, with a mean of 3.02. Well below the gap and above the vibrations, the mean gives a refractive index of 1.738, and the birefringence is 0.053.", "Born charges in e, as means over directions, with their range over an element's sites: Ba +2.84, Zn +2.28, P +3.37 to +3.42, O −1.80 to −1.63.", "Static permittivity, with the ions free and the cell held: principal values of 7.48, 9.62 and 11.8, with a mean of 9.63. Of the 6.61 that the ions add to the mean, 1.08 comes from the vibration at 67 cm⁻¹ (kinetic energy 49% Ba, 24% O and 19% Zn), 0.94 from that at 111 cm⁻¹ (63% O, 17% Zn and 14% P) and 0.91 from that at 135 cm⁻¹ (53% O, 21% Ba, 13% Zn and 13% P). The polar vibrations' mean frequency, weighted by what each adds and taken over inverse squares, is 115 cm⁻¹.", "Optical vibrations at Γ, without the longitudinal shift, run from 53 to 1182 cm⁻¹, and number 63. The lowest one's kinetic energy is 40% Ba, 27% Zn and 24% O, and the highest one's 57% O and 43% P. With the field that a long polar wave brings, the highest frequency in any direction is 1222 cm⁻¹."]}, "run_times": {"this_calculation": ["Our DFT code, PBE+D3 DFPT Γ-point phonons, permittivity and Born charges with their ground state (22 atoms, 36 k-points, 96-point k-mesh for the field's response in a reduced basis): 7.8 min on 16 vCPUs (AMD EPYC)."]}}